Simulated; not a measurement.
{"formula": "CuInSb2S5", "space_group": "Cmc2_1", "property": "Mössbauer parameters", "of": {"nucleus": "121Sb"}, "method": {"name": "r²SCAN", "program": "dft", "known_error": "In our tests its isomer shifts missed 16 measured ones by 0.5 mm/s on average, and its quadrupole couplings missed 83 measured ones of various elements, three of them Sb's, by 10% in the median."}, "notes": ["The parameters are for atoms at rest. Velocities are for the γ ray of 37.13 keV. The coupling is eQVzz, for the ground level's tabulated quadrupole moment Q of −543 mb (Stone, IAEA, INDC(NDS)-0833, 2021). A site's number counts its element's sites in the structure's order.", "The isomer shift is against InSb, from the density at the nucleus by a straight line that is fitted to the measured shifts of 16 sites. In our tests that line put InSb itself at +0.47 mm/s, and not at zero. How well it ranks similar crystals hasn't been tested.", "Spin–orbit coupling is left out, which can move the gradients at and beside In and Sb. In our tests it moved some heavy elements' by next to nothing, and Bi's in Bi₂Se₃ by over half.", "The remaining notes are on the crystal's structure and ground state.", "r²SCAN puts Cu's and Ag's filled d levels too high, so such a compound's gap is typically 0.6 to 1.1 eV too narrow, and can close."], "structure": {"cell": {"a": 3.748, "b": 17.716, "c": 12.089}, "sites": [["Cu", "4a", 0, 0.0635, 0], ["In", "4a", 0, 0.2774, 0.4442], ["Sb", "4a", 0, 0.3991, 0.2075], ["Sb", "4a", 0, 0.406, 0.8001], ["S", "4a", 0, 0.0042, 0.1671], ["S", "4a", 0, 0.1325, 0.4392], ["S", "4a", 0, 0.1854, 0.0698], ["S", "4a", 0, 0.2032, 0.7824], ["S", "4a", 0, 0.4647, 0.3965]], "relaxed_in": "r²SCAN", "starting_structure": "a calculated one from the Alexandria database"}, "values": {"sites": {"Sb1": {"isomer_shift_mm_per_s": -6.27, "quadrupole_coupling_mm_per_s": 5.35, "Vzz_1e21_V_per_m2": -12.2, "asymmetry": 0.31, "Vzz_axis": "towards a neighbouring S"}, "Sb2": {"isomer_shift_mm_per_s": -6.41, "quadrupole_coupling_mm_per_s": 6.34, "Vzz_1e21_V_per_m2": -14.5, "asymmetry": 0.05, "Vzz_axis": "at 29° to its shortest bond (to S)"}}, "mean_isomer_shift_mm_per_s": -6.34}, "ground_state": {"method": "r²SCAN", "program": "dft", "energy_above_hull_meV_per_atom": 74, "magnetic_order": "none"}, "notes_on_the_results": {"notes": ["By Löwdin's projections, Sb1's valence shell holds 1.87 s and 2.35 p electrons, of which the p orbital along the axis of Vzz holds 0.85 electrons, and the two across it 0.75 each on average; Sb2's valence shell holds 1.88 s and 2.33 p electrons, of which the p orbital along the axis of Vzz holds 0.85 electrons, and the two across it 0.74 each on average. These counts move charge from anions to cations, so they compare only between sites with like neighbours, and to about 0.03 electron. In our tests an imbalance of under 0.2 electron followed the gradient poorly. In a few test crystals an s electron was worth about −19 mm/s of shift, and a p electron +1."]}, "run_times": {"this_property": ["r²SCAN single point with electric field gradients (18 atoms, 120 k-points): 40 s on 4 vCPUs (AMD EPYC).", "r²SCAN single point (18 atoms, 120 k-points): 67 s on 4 vCPUs (AMD EPYC).", "Together these used 7.1 vCPU-minutes."]}}